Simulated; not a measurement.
{"formula": "Mg2MoIr5B2", "space_group": "P4/mbm", "property": "electric field gradients and quadrupole couplings", "method": {"name": "r²SCAN", "program": "dft", "known_error": "These runs use's own PAW data, which differ from the ground state's."}, "notes": ["The gradients are for atoms at rest. Vzz is the tensor's principal value of largest size. A coupling is the size of eQVzz/h, for the isotope's tabulated quadrupole moment Q (Stone, IAEA, INDC(NDS)-0833, 2021). A site's number counts its element's sites in the structure's order.", "Spin–orbit coupling is left out, which can move the gradients at and beside Ir. In our tests it moved some heavy elements' by next to nothing, and Bi's in Bi₂Se₃ by over half."], "caution": "Some of these results are doubtful; see the notes after them.", "structure": {"cell": {"a": 9.6, "c": 2.901}, "sites": [["Mg", "4g", 0.1778, 0.6778, 0], ["Mo", "2a", 0, 0, 0], ["Ir", "2c", 0, 0.5, 0.5], ["Ir", "8j", 0.0714, 0.2208, 0.5], ["B", "4g", 0.3786, 0.8786, 0]], "relaxed_in": "r²SCAN", "starting_structure": "a calculated one from the Alexandria database"}, "values": {"sites": {"Mg": {"Vzz_1e21_V_per_m2": 0.26, "asymmetry": 0.75, "isotope": "25Mg", "quadrupole_coupling_size_MHz": 1.27, "highest_NQR_line_MHz": 0.351}, "Mo": {"Vzz_1e21_V_per_m2": -9.3, "asymmetry": 0.0, "isotope": "95Mo", "quadrupole_coupling_size_MHz": 4.95, "highest_NQR_line_MHz": 1.48}, "Ir1": {"Vzz_1e21_V_per_m2": -8.58, "asymmetry": 0.29, "Vzz_axis": "at right angles to c", "isotope": "191Ir", "quadrupole_coupling_size_MHz": 169, "highest_NQR_line_MHz": 85.9}, "Ir2": {"Vzz_1e21_V_per_m2": 12.9, "asymmetry": 0.08, "Vzz_axis": "at right angles to c", "isotope": "191Ir", "quadrupole_coupling_size_MHz": 254, "highest_NQR_line_MHz": 127}, "B": {"Vzz_1e21_V_per_m2": 0.2, "asymmetry": 0.48, "isotope": "11B", "quadrupole_coupling_size_MHz": 0.196, "highest_NQR_line_MHz": 0.102}}}, "ground_state": {"method": "r²SCAN", "program": "dft", "energy_above_hull_meV_per_atom": 39, "magnetic_order": "none"}, "notes_on_the_results": {"notes": ["By Löwdin's projections in the DFT code, Ir1's d orbitals hold 8.01 electrons, and dxy + dx²−y² − (dxz + dyz)/2 − dz² is +0.34, with z along the axis of Vzz; Ir2's d orbitals hold 8.03 electrons, and dxy + dx²−y² − (dxz + dyz)/2 − dz² is −0.38, with z along the axis of Vzz. These counts move charge from anions to cations, so they compare only between sites with like neighbours, and to about 0.03 electron. A positive imbalance makes Vzz more positive, but uneven p orbitals, which aren't counted, often outweigh it.", "The gradient at Ir1 and Ir2 is less sure than the known error says.", "At Mg, Mo and B, a coarser mesh of k-points may change the gradient by up to a quarter, or by 0.04 × 10²¹ V/m² where it is small."]}, "run_times": {"this_property": ["r²SCAN single point with electric field gradients (20 atoms, 700 k-points): 91 s on 4 vCPUs (Intel Xeon).", "r²SCAN single point with electric field gradients on a coarser k-mesh as a check (20 atoms, 324 k-points): 35 s on 4 vCPUs (Intel Xeon).", "r²SCAN single point (20 atoms, 324 k-points): 15 s on 16 vCPUs (AMD EPYC).", "Together these used 12 vCPU-minutes."]}}